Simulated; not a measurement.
{"formula": "C25H32F6NO2PRu", "space_group": "P1", "property": "orbital make-up of the electronic states", "method": {"name": "r²SCAN+rVV10, with Löwdin's projections of the states", "program": "our DFT code", "known_error": "In our tests on 61 crystals, our DFT code and VASP agreed within 0.05 eV on a centre and 1 point on a share nine times in ten, but another choice of orbitals often changes a share by 10 to 60% of itself, and typically moves a centre by 0.1 eV, or by 0.3 for an early metal's d and 0.7 for a metal's p."}, "notes": ["Our DFT code projects the states on free atoms' orbitals, made orthogonal by Löwdin's method, and our own script averages over energy, so counts and shares are approximate.", "A shell's centre is the mean energy of the middle 80% of its filled states, over all its element's atoms, and its marks are the means around their 10% and 90% points. Its count includes its share of the bonds, so a formally empty shell has one too.", "Energies are from the valence-band top, and states are counted down to −12 eV. A shell may have gaps between its marks, so its centre is a mean and needn't be a level. Weight in a distant band can pull a mark far out, and the centre too.", "The shares of the highest filled and the lowest empty state are means over any states that are degenerate with them. Those within 0.3 eV can differ, since a flatter band nearby can outweigh that state.", "The rest of the states lies in shells that aren't named, such as most elements' outer s, or in no orbital, as between the atoms. Most metals' empty p shells aren't projected on, so their neighbours' counts and shares take in part of that weight.", "The remaining notes are on the crystal's structure and ground state.", "In a crystal of molecules, the gap in r²SCAN+rVV10 was typically 35 to 45% narrower than by G₀W₀ in our tests."], "caution": "Some of these results are doubtful; see the notes after them.", "structure": {"cell": {"a": 8.155, "b": 8.165, "c": 9.396, "alpha": 75.14, "beta": 84.36, "gamma": 80.95}, "sites": [["N", "1a", 0.0071, -0.0007, 0.0002], ["H", "1a", 0.0358, 0.9293, 0.2991], ["H", "1a", 0.0882, 0.5946, 0.208], ["H", "1a", 0.1359, 0.4316, 0.873], ["H", "1a", 0.1692, 0.1629, 0.0164], ["H", "1a", 0.1386, 0.4402, 0.6092], ["H", "1a", 0.1898, 0.0643, 0.2844], ["H", "1a", 0.2303, 0.8859, 0.2054], ["H", "1a", 0.2417, 0.656, 0.9534], ["H", "1a", 0.2533, 0.6767, 0.4227], ["H", "1a", 0.3597, 0.9028, 0.4999], ["H", "1a", 0.3645, 0.1188, 0.5683], ["H", "1a", 0.4142, 0.7813, 1.0054], ["H", "1a", 0.4908, 0.3326, 0.6445], ["H", "1a", 0.5296, 0.0049, 0.0842], ["H", "1a", 0.5734, 0.2785, 0.9062], ["H", "1a", 0.611, 0.7076, 0.3672], ["H", "1a", 0.6615, 0.5321, 0.8602], ["H", "1a", 0.6527, 0.7122, 0.179], ["H", "1a", 0.6301, 0.5837, 0.6688], ["H", "1a", 0.723, 0.8677, 0.2522], ["H", "1a", 0.7359, 0.879, 0.4994], ["H", "1a", 0.8065, 0.1915, 0.4281], ["H", "1a", 0.8241, 0.4738, 0.7362], ["H", "1a", 0.8269, 0.1866, 0.1798], ["H", "1a", 0.8423, 0.4827, 0.3324], ["H", "1a", 0.8718, 0.7148, 0.9558], ["H", "1a", 0.8846, 0.3236, 0.01], ["H", "1a", 0.9179, 0.6347, 0.4056], ["H", "1a", 0.8605, 0.2812, 0.5681], ["H", "1a", 1.016, 0.167, 0.4754], ["H", "1a", 0.9791, 0.3228, 0.1716], ["H", "1a", 0.9811, 0.8805, 0.0548], ["Ru", "1a", 0.6363, 0.9721, 0.7761], ["C", "1a", 0.0681, 0.1027, 0.0844], ["C", "1a", 0.1351, 0.9882, 0.2266], ["C", "1a", 0.1845, 0.5355, 0.7919], ["C", "1a", 0.1849, 0.5411, 0.6428], ["C", "1a", 0.2457, 0.6623, 0.8367], ["C", "1a", 0.2482, 0.6742, 0.5387], ["C", "1a", 0.3076, 0.7981, 0.7331], ["C", "1a", 0.3086, 0.8019, 0.583], ["C", "1a", 0.3712, 0.9332, 0.7818], ["C", "1a", 0.3957, 0.0925, 0.6818], ["C", "1a", 0.421, 0.9042, 0.9284], ["C", "1a", 0.4671, 0.2171, 0.7258], ["C", "1a", 0.4895, 0.0304, 0.9733], ["C", "1a", 0.5141, 0.1866, 0.872], ["C", "1a", 0.7035, 0.7337, 0.275], ["C", "1a", 0.7208, 0.573, 0.75], ["C", "1a", 0.7837, 0.7388, 0.7328], ["C", "1a", 0.7865, 0.8753, 0.6025], ["C", "1a", 0.8552, 0.7907, 0.8442], ["C", "1a", 0.861, 0.0105, 0.63], ["C", "1a", 0.8645, 0.6159, 0.309], ["C", "1a", 0.8864, 0.1722, 0.5191], ["C", "1a", 0.9039, 0.9572, 0.7818], ["C", "1a", 0.9312, 0.2424, 0.1132], ["C", "1a", 0.98, 0.0643, 0.8565], ["P", "1a", 0.4157, 0.3726, 0.2481], ["O", "1a", 0.0158, 0.2057, 0.7876], ["O", "1a", 0.9783, 0.6523, 0.1824], ["F", "1a", 0.2584, 0.3272, 0.364], ["F", "1a", 0.316, 0.3425, 0.1191], ["F", "1a", 0.3308, 0.5741, 0.2097], ["F", "1a", 0.4971, 0.1738, 0.2868], ["F", "1a", 0.5125, 0.4054, 0.3774], ["F", "1a", 0.5683, 0.4238, 0.131]], "relaxed_in": "r²SCAN+rVV10", "starting_structure": "a measured one from the Crystallography Open Database"}, "values": {"filled_shells": {"N 2p": {"electrons_per_atom": 3.8, "centre_eV": -4.88, "lower_mark_eV": -9.6, "upper_mark_eV": -0.3}, "H 1s": {"electrons_per_atom": 0.7, "centre_eV": -5.27, "lower_mark_eV": -10.0, "upper_mark_eV": -2.5}, "Ru 4d": {"electrons_per_atom": 6.8, "centre_eV": -1.02, "lower_mark_eV": -4.9, "upper_mark_eV": 0.0}, "C 2p": {"electrons_per_atom": 2.9, "centre_eV": -4.63, "lower_mark_eV": -8.9, "upper_mark_eV": -1.5}, "P 3p": {"electrons_per_atom": 0.8, "centre_eV": -8.01, "lower_mark_eV": -8.1, "upper_mark_eV": -7.7}, "O 2p": {"electrons_per_atom": 4.7, "centre_eV": -3.02, "lower_mark_eV": -7.4, "upper_mark_eV": -0.3}, "F 2p": {"electrons_per_atom": 5.6, "centre_eV": -4.89, "lower_mark_eV": -8.2, "upper_mark_eV": -2.9}}, "shares_within_0.3_eV_of_the_valence_band_top_percent": {"Ru 4d": 37, "C 2p": 31, "O 2p": 16, "N 2p": 11, "H 1s": 2, "the rest": 3}, "shares_within_0.3_eV_of_the_conduction_band_bottom_percent": {"C 2p": 72, "Ru 4d": 18, "O 2p": 3, "N 2p": 2, "H 1s": 1, "the rest": 4}, "shares_of_the_highest_filled_state_percent": {"C 2p": 73, "Ru 4d": 21, "O 2p": 3, "H 1s": 2, "the rest": 1}, "shares_of_the_lowest_empty_state_percent": {"C 2p": 88, "Ru 4d": 4, "O 2p": 2, "N 2p": 1, "H 1s": 1, "the rest": 4}}, "ground_state": {"method": "r²SCAN+rVV10", "program": "our DFT code", "energy_above_hull_meV_per_atom": 112, "magnetic_order": "none"}, "notes_on_the_results": {"notes": ["What a shell has below the lowest energy that is counted, as in the 2s bands of N, O and F, is left out, so its count can be short. That limit may run through a band here, so the marks and centres of H 1s may depend on it.", "The remaining notes are on the crystal's structure and ground state.", "Its volume ends 7% smaller than in the measured structure from which it began. The calculation leaves out thermal and zero-point expansion."]}, "run_times": {"this_property": ["Our DFT code, r²SCAN+rVV10 single point with density of states (68 atoms, 36 k-points, 294-point k-mesh for the density of states): 3.5 min on 16 vCPUs (AMD EPYC)."]}}